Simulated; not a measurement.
{"formula": "CeHf7O16", "space_group": "P1", "property": "vacancy", "of": {"defect": "Ce vacancy", "charge": 0}, "method": {"name": "r²SCAN supercell, relaxed in a fixed cell", "program": "dft", "known_error": "In 25 pure metals the vacancy's energy was 0.3 eV from the measured one on average and up to 1.1 eV off, and five vacancies other than O's in compounds with a gap were 0.2 to 1.1 eV too low; no alloy or metallic compound was checked, and of magnetic compounds only two oxides, whose O vacancies were 0.3 and 0.9 eV too high."}, "notes": ["It is in a supercell of 96 atoms that repeats every 10.2 Å.", "Without a U, a semilocal functional misjudges the 4f shell of Ce. So a vacancy that changes the number of 4f electrons may be 1 eV or more off, and in an oxide one that adds to them is probably too cheap.", "In the compound the chemical potential of Ce is at most its element's, and wherever it is lower, the vacancy costs less by as much.", "Only the neutral defect was calculated, though in a crystal with a gap a charged one may cost less.", "The values leave out spin–orbit coupling.", "The remaining notes are on the crystal's structure and ground state.", "The gap in r²SCAN is typically 20 to 30% too narrow, by our tests.", "With spin–orbit coupling a gap in r²SCAN is usually too narrow, so it needn't be nearer the real one than the gap without."], "caution": "Some of these results are doubtful; see the notes after them.", "structure": {"cell": {"a": 7.175, "b": 7.263, "c": 7.323, "alpha": 60.39, "beta": 60.82, "gamma": 89.68}, "sites": [["Ce", "1a", 0.0023, 0.0022, -0.0019], ["Hf", "1a", 0.0262, 0.5426, 0.9484], ["Hf", "1a", 0.0468, 0.026, 0.4463], ["Hf", "1a", 0.4942, 0.0048, 0.5104], ["Hf", "1a", 0.5095, 0.4938, 0.0093], ["Hf", "1a", 0.522, 0.0413, 0.9453], ["Hf", "1a", 0.5367, 0.5188, 0.4494], ["Hf", "1a", 0.9918, 0.5157, 0.5098], ["O", "1a", 0.0025, 0.3403, 0.8346], ["O", "1a", 0.1247, 0.8931, 0.7357], ["O", "1a", 0.1734, 0.8742, 0.2228], ["O", "1a", 0.1776, 0.3576, 0.1166], ["O", "1a", 0.3072, 0.4824, 0.3537], ["O", "1a", 0.3712, 0.6757, 0.6178], ["O", "1a", 0.4018, 0.1703, 0.697], ["O", "1a", 0.4065, 0.116, 0.2439], ["O", "1a", 0.4896, 0.8112, 0.8515], ["O", "1a", 0.6162, 0.3974, 0.7494], ["O", "1a", 0.6561, 0.8439, 0.1289], ["O", "1a", 0.6726, 0.3887, 0.2016], ["O", "1a", 0.8153, 0.0088, 0.3499], ["O", "1a", 0.8731, 0.1701, 0.6353], ["O", "1a", 0.8761, 0.6771, 0.7083], ["O", "1a", 0.8963, 0.6036, 0.2544]], "relaxed_in": "r²SCAN", "starting_structure": "an ordered model of a disordered alloy, made by putting other elements into a structure from the Materials Project or the Crystallography Open Database and relaxing it with the learned potential PET-OMat"}, "values": {"formation_energy_with_its_atom_put_in_its_element_eV": 14.85, "element_as": "fcc Ce (space group Fm-3m)", "change_of_net_moment_muB": 0.0}, "ground_state": {"method": "r²SCAN", "program": "dft", "energy_above_hull_meV_per_atom": 44, "magnetic_order": "none"}, "notes_on_the_results": {"notes": ["With no atom moved, it would take 18.76 eV in a run without spin, and perhaps far less with spin.", "Relaxing moves the nearest atoms: 7 O by between 1.37 Å inwards and 0.22 Å outwards. That counts only the distance from the site, and the whole move is up to 2.37 Å. The distances that shorten by 0.4 Å or more, to under 3.6 Å, are 1 Hf–O from 3.23 to 2.41 Å, 1 O–O from 3.32 to 1.44 Å, 1 O–O from 3.68 to 1.45 Å, 1 Hf–O from 5.44 to 3.10 Å, 1 Hf–O from 3.59 to 3.13 Å, 1 Hf–O from 4.35 to 3.22 Å and 8 more, which may include new bonds.", "The crystal's gap in r²SCAN is 2.15 eV, and the vacancy leaves no level deep in it, and no free electrons or holes. Its filled levels lie up to about 0.2 eV above the valence band.", "A learned potential (PET-OMat) gave DFT its first guess. It also pushed the atoms around this vacancy to look for other minima, and found 16 low ones, of which DFT took the six lowest. One of those led DFT to the form that counts. Such a search can miss a still lower one. Six further starting structures for DFT had a new bond or two between the vacancy's anions. Those gave no clearly lower form. Also relaxed: the same site from another pushed guess, 0.27 eV higher (its largest move is O's 1.20 Å and its shortest new contact is O–O at 1.34 Å); the same site from its first guess, 0.39 eV higher (its largest move is O's 1.08 Å and its shortest new contact is O–O at 1.47 Å); the same site from a starting structure with bonded anions, 0.42 eV higher (its largest move is O's 2.40 Å, its shortest new contact is O–O at 1.42 Å and its highest filled level lies about 0.5 eV above the valence band); the same site from another pushed guess, 0.52 eV higher; the same site from another pushed guess, 0.77 eV higher; the same site from another pushed guess, 0.84 eV higher; the same site from another pushed guess, 1.14 eV higher; the same site from a starting structure with bonded anions, 1.60 eV higher; the same site from a starting structure with bonded anions, 1.87 eV higher; the same site from a starting structure with bonded anions, 1.99 eV higher; the same site from a starting structure with bonded anions, 2.88 eV higher; the same site from a starting structure with bonded anions, 3.04 eV higher.", "The remaining notes are on the crystal's structure and ground state.", "The ground state's band edges weren't searched for again with spin–orbit coupling, so its gap with that may be too wide."]}, "run_times": {"this_property": ["The learned potential PET-OMat, relaxations of a supercell with a vacancy (95 atoms, 1 defect position): 2.0 min on 16 vCPUs (AMD EPYC).", "r²SCAN relaxation in a fixed cell, 21 runs (8 k-points): from 11 min (96 atoms, 6 steps) to 1.7 h (95 atoms, spin-polarised, 25 steps) on 16 vCPUs (AMD EPYC), summing to 14 h.", "r²SCAN single point, 38 runs: from 41 s (24 atoms, 108 k-points) to 17 min (95 atoms, 8 k-points, spin-polarised) on 16 vCPUs (AMD EPYC), summing to 5.1 h.", "r²SCAN single point (24 atoms, 32 k-points): 45 s on 4 vCPUs (AMD EPYC).", "Together these used 308 vCPU-hours.", "Its runs, timed or not, include those on the perfect crystal, but not any shared ones behind its element's energy."]}}